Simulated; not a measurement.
{"formula": "Sr2IrNbO6", "space_group": "C2/m", "property": "Bader charges", "method": {"name": "r²SCAN, with Bader's analysis of the density", "program": "our DFT code", "known_error": "In our tests on over 100 crystals, our DFT code's and VASP's mean charges of an element differed by 0.01 e in the median, and by about 0.3 e at most, in perchlorates, where our DFT code's match a calculation with all the electrons."}, "notes": ["A Bader charge is not an oxidation state: in a salt it's usually smaller, and in an alloy it also counts how the atoms share the space.", "Our own script averages the atoms' charges, and gives any maximum of the density on a bond between two like atoms of a non-metal or metalloid to those atoms.", "The values leave out spin–orbit coupling.", "The remaining notes are on the crystal's structure and ground state.", "In our tests on compounds of Rh, Ir, Pd, Pt or Au with oxygen or a halogen, the gap in r²SCAN was typically 30 to 50% narrower than HSE06's, which may itself be too wide.", "With spin–orbit coupling a gap in r²SCAN is usually too narrow, so it needn't be nearer the real one than the gap without."], "structure": {"cell": {"a": 9.752, "b": 5.603, "c": 5.676, "beta": 125.58}, "sites": [["Sr", "4i", 0.2512, 0, 0.7482], ["Ir", "2a", 0, 0, 0], ["Nb", "2d", 0, 0.5, 0.5], ["O", "4i", 0.2538, 0, 0.1992], ["O", "8j", 0.0286, 0.2524, 0.2833]], "relaxed_in": "r²SCAN", "starting_structure": "a calculated one, made by putting other elements into a structure from the Materials Project or the Crystallography Open Database and relaxing it with the learned potential PET-OMat"}, "values": {"mean_charges_e": {"Sr": 1.64, "Ir": 1.54, "Nb": 2.76, "O": -1.26}, "mean_basin_volumes_Å3": {"Sr": 15.8, "Ir": 12.7, "Nb": 8.8, "O": 12.2}}, "ground_state": {"method": "r²SCAN", "program": "our DFT code", "energy_above_hull_meV_per_atom": 4, "magnetic_order": "none"}, "run_times": {"this_property": ["Our DFT code, r²SCAN single point with Bader charges (10 atoms, 300 k-points): 18 s on 4 vCPUs (AMD EPYC)."]}}